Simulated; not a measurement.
{"material": "amorphous Co₇₉P₂₁", "nominal_atomic_percent": {"Co": 79.0, "P": 21.0}, "how_its_cells_were_made": "The learned potential PET-OMat-S 1.0 cooled 4 melts of about 100 atoms (starting temperature 1500 to 1700 K) at 17 to 18 K/ps, with its pressure corrected to DFT's, to 45% of their starting temperature, and then to 300 K in a few ps. VASP, in r²SCAN at one k-point, with collinear spin from a ferromagnetic start, then relaxed each glass's atoms and volume at 0 K. So fast a quench leaves more disorder than a real glass has, and the composition may really crystallise or unmix.", "cell": "Number 4 of 4. One cell's values scatter about the glass's.", "atoms_in_the_cell": {"Co": 79, "P": 21}, "structure": {"method": "A learned potential's quench, relaxed in r²SCAN by VASP.", "cubic_cell_side_angstrom": 10.29, "positions_angstrom": {"Co": [[5.15, 1.29, 2.02], [6.5, 0.12, 0.04], [8.41, 7.22, 3.05], [2.23, 2.37, 1.77], [3.34, 9.39, 5.25], [6.98, 0.88, 7.95], [8.12, 9.11, 6.97], [3.34, 7.11, 0.88], [4.68, 3.2, 5.55], [0.5, 4.0, 1.11], [3.49, 5.9, 8.92], [4.11, 9.18, 1.5], [8.92, 9.69, 3.17], [0.86, 0.42, 2.12], [8.17, 5.09, 7.48], [9.37, 1.57, 3.91], [8.69, 5.82, 5.12], [4.85, 5.01, 4.01], [3.87, 2.92, 3.35], [5.68, 9.5, 6.15], [3.73, 9.81, 7.57], [7.3, 4.98, 3.19], [9.39, 10.16, 0.52], [2.42, 8.12, 3.15], [1.85, 4.39, 3.14], [7.24, 8.68, 4.61], [6.63, 4.7, 5.6], [6.78, 7.07, 6.59], [0.5, 1.78, 6.2], [1.36, 2.18, 3.95], [2.41, 3.71, 5.55], [1.38, 9.62, 7.01], [4.92, 1.0, 4.56], [7.52, 4.15, 9.55], [4.65, 7.36, 5.13], [4.67, 1.51, 9.23], [7.52, 0.71, 5.4], [5.74, 7.88, 0.17], [1.53, 4.29, 9.2], [0.99, 10.03, 4.42], [9.64, 8.2, 5.12], [4.94, 1.35, 6.93], [8.36, 1.82, 9.86], [9.69, 5.72, 9.88], [2.98, 4.6, 0.96], [3.06, 0.44, 3.1], [2.74, 0.52, 0.29], [7.76, 1.18, 1.86], [2.11, 1.46, 8.09], [4.47, 5.36, 6.57], [8.74, 3.36, 5.4], [8.45, 2.66, 7.6], [4.98, 9.08, 3.56], [8.0, 3.54, 1.5], [0.01, 8.11, 8.79], [0.35, 6.34, 3.78], [6.02, 5.91, 8.7], [6.09, 8.86, 8.37], [7.28, 6.06, 0.83], [2.76, 7.46, 6.96], [0.63, 1.91, 10.11], [0.31, 3.89, 7.12], [1.08, 6.32, 1.59], [9.63, 3.96, 3.25], [4.89, 3.87, 9.77], [5.55, 3.97, 1.87], [3.53, 3.35, 7.72], [2.55, 8.47, 9.16], [6.98, 8.87, 1.9], [0.6, 6.32, 6.28], [2.79, 1.32, 5.7], [9.66, 0.47, 8.16], [9.11, 7.87, 0.81], [6.68, 2.66, 3.75], [2.68, 6.05, 4.86], [5.48, 6.82, 2.45], [7.95, 7.23, 9.01], [6.01, 3.61, 7.77], [1.29, 8.7, 0.86]], "P": [[6.62, 6.62, 4.41], [4.47, 9.67, 9.69], [2.2, 5.18, 7.26], [6.31, 2.38, 0.33], [8.11, 9.47, 9.18], [5.04, 5.76, 0.43], [3.26, 6.07, 2.77], [1.05, 10.09, 9.35], [6.7, 0.26, 3.44], [4.77, 7.41, 7.55], [1.52, 6.57, 9.77], [9.72, 3.57, 9.15], [0.41, 4.46, 5.02], [0.24, 8.36, 2.73], [1.57, 7.98, 5.22], [2.93, 2.73, 9.93], [6.77, 2.54, 6.06], [9.55, 0.02, 5.84], [9.78, 2.11, 1.79], [9.08, 7.09, 7.07], [9.22, 5.55, 1.79]]}}, "density": {"method": "The volume that VASP's r²SCAN gave after the learned potential's quench.", "known_error": "Against 31 measured amorphous metals it was 3% high on average, and its root-mean-square error in a change was 9%.", "g_per_cm3": 8.09}}